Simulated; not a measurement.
{"formula": "Hf2Ti3Bi2", "space_group": "C2/m", "property": "orbital make-up of the electronic states", "method": {"name": "r²SCAN, with Löwdin's projections of the states", "program": "our DFT code", "known_error": "In our tests on 61 crystals, our DFT code and VASP agreed within 0.05 eV on a centre and 1 point on a share nine times in ten, but another choice of orbitals often changes a share by 10 to 60% of itself, and typically moves a centre by 0.1 eV, or by 0.3 for an early metal's d and 0.7 for a metal's p."}, "notes": ["Our DFT code projects the states on free atoms' orbitals, made orthogonal by Löwdin's method, and our own script averages over energy, so counts and shares are approximate.", "A shell's centre is the mean energy of the middle 80% of its filled states, over all its element's atoms, and its marks are the means around their 10% and 90% points. Its count includes its share of the bonds, so a formally empty shell has one too.", "Energies are from the Fermi level, and states are counted down to −17 eV. A shell may have gaps between its marks, so its centre is a mean and needn't be a level. Weight in a distant band can pull a mark far out, and the centre too.", "Densities of states are of both spins, and are converged to about 5%, except beside narrow peaks and in dips. Those at the Fermi level are averaged over about 0.1 eV, so beside a steep edge they take in its tail.", "The rest of the states lies in shells that aren't named, such as most elements' outer s, or in no orbital, as between the atoms. Most metals' empty p shells aren't projected on, so their neighbours' counts and shares take in part of that weight.", "These states are calculated without spin–orbit coupling, which would split Bi 6p and Hf 5d.", "The remaining notes are on the crystal's structure and ground state.", "r²SCAN can give a metal moments that are too large, or that the real one lacks, and can choose the wrong order."], "caution": "The crystal's structure or ground state is in some doubt; see the notes after the results.", "structure": {"cell": {"a": 10.773, "b": 3.892, "c": 7.467, "beta": 107.07}, "sites": [["Hf", "4i", 0.4158, 0, 0.2748], ["Ti", "2a", 0, 0, 0], ["Ti", "4i", 0.126, 0, 0.439], ["Bi", "4i", 0.313, 0, 0.8162]], "relaxed_in": "r²SCAN", "starting_structure": "a calculated one from the Alexandria database"}, "values": {"filled_shells": {"Hf 5d": {"electrons_per_atom": 3.1, "centre_eV": -1.78, "lower_mark_eV": -5.0, "upper_mark_eV": -0.5}, "Ti 3d": {"electrons_per_atom": 2.9, "centre_eV": -1.39, "lower_mark_eV": -3.7, "upper_mark_eV": -0.4}, "Bi 6s": {"electrons_per_atom": 1.6, "centre_eV": -11.9, "lower_mark_eV": -12.6, "upper_mark_eV": -9.2}, "Bi 6p": {"electrons_per_atom": 3.7, "centre_eV": -3.64, "lower_mark_eV": -5.4, "upper_mark_eV": -1.5}}, "states_at_the_fermi_level_per_eV_per_atom": 0.5, "mean_states_per_eV_per_atom_in_ranges_from_the_fermi_level": {"−1.5 to 0 eV": 0.97, "−0.3 to 0 eV": 0.49, "0 to 0.3 eV": 0.65, "0 to 1.5 eV": 0.9}, "shares_at_the_fermi_level_percent": {"Ti 3d": 67, "Hf 5d": 23, "Bi 6p": 4, "Bi 6s": 1, "the rest": 5}, "states_at_the_fermi_level_per_eV_per_atom_of_its_element": {"Hf 5d": 0.41, "Ti 3d": 0.78, "Bi 6s": 0.012, "Bi 6p": 0.076}}, "ground_state": {"method": "r²SCAN", "program": "our DFT code", "energy_above_hull_meV_per_atom": 20, "magnetic_order": "antiferromagnetic"}, "notes_on_the_results": {"notes": ["Within 1.5 eV of the Fermi level the density of states, per eV and atom and averaged over about 0.1 eV, is highest (1.35) at −0.80 eV. It stays above half of that from −2.18 to −0.33 eV, which reaches beyond those 1.5 eV. Within 1.5 eV of the Fermi level it is lowest (0.46) at −0.05 eV.", "The remaining notes are on the crystal's structure and ground state.", "In its magnetic order, a distortion shifts atoms by up to 0.02 Å, which is averaged out in the structure that is given."]}, "run_times": {"this_property": ["Our DFT code, r²SCAN single point with density of states (14 atoms, 210 k-points, 1,260-point k-mesh for the density of states, spin-polarised): 3.0 min on 16 vCPUs (AMD EPYC)."]}}